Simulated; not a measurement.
{"pair": "Ne–Fe", "atomic_numbers": [10, 26], "series": ["Short-range repulsion between Ne and another atom", "Short-range repulsion between Fe and another atom"], "about": "The energy of two neutral atoms as they're pushed together, over that of the separate atoms in the same method. It sets how an ion scatters and slows in plasma etching, sputtering and implantation. Each value is that of the lowest electronic state found with the nuclei at rest. A real collision can be too fast to stay in that state, and can eject electrons, and in a solid the neighbours change the last few eV.", "method": "All-electron calculations in PySCF, spin-unrestricted, with scalar relativity (spin-free X2C), Gaussian nuclei, density fitting and no spin–orbit coupling. The basis is Dyall's uncontracted all-electron triple-zeta one, to which we added even-tempered diffuse functions, and d and f functions in its gaps. It has no counterpoise correction. Of the functionals, r²SCAN is the main one, and only ωB97M-V has a term for dispersion.", "search": "At each distance r²SCAN searched the spins and the numbers of filled σ, π, δ and φ orbitals, in the like double-zeta basis, with real orbitals and the symmetry C2v. It moved one electron at a time, tried the neighbouring distances' configurations and orbitals, and tried opposite spins on the two atoms. The other methods ranked up to twelve of its configurations within 2 eV of its lowest, in that basis. Its own lowest few and each of theirs were then run in the triple-zeta basis, where each method gives its lowest. They all start from r²SCAN's orbitals, so they can miss a state that it puts higher or lacks, as where Hartree–Fock would part the two spins further, or slide into another of the same symmetry. No solution's stability was tested, so one may be a saddle point, and too high. For each free atom, up to eight within 2 eV were run in every method. A d-block atom was also run from every high-spin filling of its s and d orbitals, and of their hybrids. Under about 100 eV, Hartree–Fock then made a like search of its own for the pair, and gives the lower of its two results. MP2 and CCSD(T) weren't run on that search's states.", "correlated_methods": "CCSD(T) is unrestricted MP2 in the triple-zeta basis, plus the difference between CCSD(T) and MP2 in the double-zeta one, without its highest empty orbitals. For the pair it's the lowest over the configurations that are lowest in r²SCAN, ωB97M-V or MP2. A run with an amplitude over 0.6 has broken down, and isn't counted, for the pair or for an atom. CCSD(T) also needs the same Hartree–Fock determinant in both bases. So under 100 eV it isn't given where a jump in the difference between their MP2 correlation energies suggests otherwise, as at about 0.2% of points. MP2 and CCSD(T) correlate all 36 electrons.", "formulas": "ZBL, Kr–C and Molière aren't calculations of this pair. They're the general screened Coulomb formulas that simulators of sputtering and implantation use, with the last two on Firsov's screening length, as in SDTrimSP's manual (Mutzke et al., report IPP 2019-02).", "numerical_checks": "A sample of 89 pairs was searched again, about twice as widely. Atoms with open d shells are the hardest to search, and there is one such atom in 39 of those pairs, and two in 14. Of the sample's 1845 distances, the second search was over 0.05 eV lower at 5 (at worst by 0.08 eV, for Mg–La at 2.2 Å, or 4% of its energy of 2.11 eV), and the first at 4 (at worst by 0.12 eV, for Br–Zr at 2 Å, or 7.1% of its energy of -1.67 eV). At 24 test geometries of 12 pairs, a much finer grid, exact integrals on the same density, and dropping fewer nearly dependent functions each moved r²SCAN's repulsion by at most 0.004 eV, and at most 0.7%.", "lab_check": "This sort of pair hasn't been checked against measurements, which we have only for pairs of noble gases. Pairs of noble gases missed our check against 26 curves of 14 pairs, which were fitted to the scattering of fast beams between 1954 and 1974, and mostly come from one review (Leonas, Sov. Phys. Usp. 15, 266 (1973)). At the middles of those curves, from 0.4 to 78 eV, r²SCAN's closest approach is off by a mean 5.4% (the mark was 5%, the signed mean is +3.7% and the worst 13%), CCSD(T)'s by 5.4% and the ZBL formula's by 9.7%. In its changes between pairs, of a mean 0.61 Å, r²SCAN is off by 21% (the mark was a third), with the right sign in 219 of the 222 over 0.1 Å.", "free_atoms_in_r²SCAN": {"Ne": {"spin": 0, "highest_filled_level_eV": -13.97}, "Fe": {"spin": 4, "highest_filled_level_eV": -4.53}}, "energies_eV": [{"distance_Å": 0.15, "r²SCAN": 9013.9, "LDA": 9002.6, "PBE0": 9012.9, "ωB97M-V": 9016.4, "Hartree–Fock": 9019.4, "MP2": 9015.4, "CCSD(T)": 9015.9, "ZBL": 8944.1, "Kr–C": 9133.5, "Molière": 8756.4}, {"distance_Å": 0.2, "r²SCAN": 5120.5, "LDA": 5111.2, "PBE0": 5119.4, "ωB97M-V": 5122.2, "Hartree–Fock": 5122.9, "MP2": 5120.3, "CCSD(T)": 5120.6, "ZBL": 5178.6, "Kr–C": 5342.4, "Molière": 5151.2}, {"distance_Å": 0.25, "r²SCAN": 3197.9, "LDA": 3189.4, "PBE0": 3196.7, "ωB97M-V": 3199.1, "Hartree–Fock": 3199.3, "MP2": 3197.3, "CCSD(T)": 3197.6, "ZBL": 3254.2, "Kr–C": 3406.1, "Molière": 3326.4}, {"distance_Å": 0.3, "r²SCAN": 2152.5, "LDA": 2144.5, "PBE0": 2151.3, "ωB97M-V": 2153.5, "Hartree–Fock": 2154.8, "MP2": 2152.1, "CCSD(T)": 2152.4, "ZBL": 2160.2, "Kr–C": 2296.1, "Molière": 2289.2}, {"distance_Å": 0.35, "r²SCAN": 1499.0, "LDA": 1491.9, "PBE0": 1498.4, "ωB97M-V": 1500.4, "Hartree–Fock": 1503.2, "MP2": 1499.5, "CCSD(T)": 1500.2, "ZBL": 1493.1, "Kr–C": 1609.8, "Molière": 1649.0}, {"distance_Å": 0.4, "r²SCAN": 1030.0, "LDA": 1024.2, "PBE0": 1029.1, "ωB97M-V": 1030.8, "Hartree–Fock": 1032.0, "MP2": 1029.7, "CCSD(T)": 1030.2, "ZBL": 1065.0, "Kr–C": 1162.2, "Molière": 1228.3}, {"distance_Å": 0.45, "r²SCAN": 719.8, "LDA": 714.9, "PBE0": 719.1, "ωB97M-V": 720.6, "Hartree–Fock": 721.5, "MP2": 719.4, "CCSD(T)": 720.0, "ZBL": 779.3, "Kr–C": 858.7, "Molière": 938.1}, {"distance_Å": 0.5, "r²SCAN": 514.6, "LDA": 510.3, "PBE0": 514.1, "ωB97M-V": 515.3, "Hartree–Fock": 516.5, "MP2": 514.3, "CCSD(T)": 514.9, "ZBL": 582.3, "Kr–C": 646.6, "Molière": 730.2}, {"distance_Å": 0.6, "r²SCAN": 282.8, "LDA": 279.0, "PBE0": 282.6, "ωB97M-V": 283.4, "Hartree–Fock": 285.9, "MP2": 282.8, "CCSD(T)": 283.6, "ZBL": 341.9, "Kr–C": 383.7, "Molière": 460.7}, {"distance_Å": 0.7, "r²SCAN": 169.8, "LDA": 166.2, "PBE0": 169.7, "ωB97M-V": 170.3, "Hartree–Fock": 174.3, "MP2": 169.7, "CCSD(T)": 170.9, "ZBL": 211.3, "Kr–C": 239.0, "Molière": 301.7}, {"distance_Å": 0.8, "r²SCAN": 107.7, "LDA": 104.3, "PBE0": 107.7, "ωB97M-V": 108.3, "Hartree–Fock": 113.0, "MP2": 107.7, "CCSD(T)": 108.9, "ZBL": 135.7, "Kr–C": 154.5, "Molière": 202.5}, {"distance_Å": 0.9, "r²SCAN": 68.96, "LDA": 65.99, "PBE0": 69.15, "ωB97M-V": 69.67, "Hartree–Fock": 74.42, "MP2": 69.29, "CCSD(T)": 70.18, "ZBL": 89.78, "Kr–C": 102.9, "Molière": 138.3}, {"distance_Å": 1.0, "r²SCAN": 43.65, "LDA": 41.05, "PBE0": 43.89, "ωB97M-V": 44.36, "Hartree–Fock": 48.75, "MP2": 44.06, "CCSD(T)": 44.73, "ZBL": 60.8, "Kr–C": 70.13, "Molière": 95.76}, {"distance_Å": 1.1, "r²SCAN": 27.46, "LDA": 25.21, "PBE0": 27.74, "ωB97M-V": 28.13, "Hartree–Fock": 31.64, "MP2": 27.95, "CCSD(T)": 28.37, "ZBL": 41.99, "Kr–C": 48.71, "Molière": 66.99}, {"distance_Å": 1.2, "r²SCAN": 17.28, "LDA": 15.48, "PBE0": 17.68, "ωB97M-V": 17.8, "Hartree–Fock": 19.88, "MP2": 17.92, "CCSD(T)": 18.21, "ZBL": 29.5, "Kr–C": 34.35, "Molière": 47.26}, {"distance_Å": 1.3, "r²SCAN": 10.79, "LDA": 9.553, "PBE0": 11.14, "ωB97M-V": 11.35, "Hartree–Fock": 12.59, "MP2": 11.53, "CCSD(T)": 11.46, "ZBL": 21.03, "Kr–C": 24.51, "Molière": 33.58}, {"distance_Å": 1.4, "r²SCAN": 6.616, "LDA": 5.929, "PBE0": 6.96, "ωB97M-V": 7.155, "Hartree–Fock": 8.115, "MP2": 7.37, "CCSD(T)": 7.228, "ZBL": 15.19, "Kr–C": 17.66, "Molière": 24.0}, {"distance_Å": 1.5, "r²SCAN": 4.09, "LDA": 3.553, "PBE0": 4.427, "ωB97M-V": 4.585, "Hartree–Fock": 5.377, "MP2": 4.841, "CCSD(T)": 4.668, "ZBL": 11.11, "Kr–C": 12.83, "Molière": 17.24}, {"distance_Å": 1.6, "r²SCAN": 2.563, "LDA": 2.137, "PBE0": 2.889, "ωB97M-V": 3.021, "Hartree–Fock": 3.69, "MP2": 3.292, "CCSD(T)": 3.114, "ZBL": 8.224, "Kr–C": 9.383, "Molière": 12.44}, {"distance_Å": 1.8, "r²SCAN": 1.07, "LDA": 0.788, "PBE0": 1.362, "ωB97M-V": 1.47, "Hartree–Fock": 1.957, "MP2": 1.707, "CCSD(T)": 1.566, "ZBL": 4.645, "Kr–C": 5.097, "Molière": 6.553}, {"distance_Å": 2.0, "r²SCAN": 0.497, "LDA": 0.296, "PBE0": 0.745, "ωB97M-V": 0.844, "Hartree–Fock": 1.188, "MP2": 0.999, "CCSD(T)": 0.914, "ZBL": 2.722, "Kr–C": 2.813, "Molière": 3.495}, {"distance_Å": 2.2, "r²SCAN": 0.256, "LDA": 0.106, "PBE0": 0.456, "ωB97M-V": 0.509, "Hartree–Fock": 0.761, "MP2": 0.608, "CCSD(T)": 0.578, "ZBL": 1.646, "Kr–C": 1.571, "Molière": 1.882}, {"distance_Å": 2.4, "r²SCAN": 0.142, "LDA": 0.026, "PBE0": 0.29, "ωB97M-V": 0.305, "Hartree–Fock": 0.499, "MP2": 0.369, "CCSD(T)": 0.36, "ZBL": 1.022, "Kr–C": 0.886, "Molière": 1.022}, {"distance_Å": 2.6, "r²SCAN": 0.08, "LDA": -0.009, "PBE0": 0.181, "ωB97M-V": 0.176, "Hartree–Fock": 0.329, "MP2": 0.221, "CCSD(T)": 0.218, "ZBL": 0.648, "Kr–C": 0.503, "Molière": 0.559}, {"distance_Å": 2.8, "r²SCAN": 0.044, "LDA": -0.024, "PBE0": 0.108, "ωB97M-V": 0.096, "Hartree–Fock": 0.215, "MP2": 0.129, "CCSD(T)": 0.127, "ZBL": 0.419, "Kr–C": 0.287, "Molière": 0.308}], "closest_approach": {"about": "The turning point of a head-on collision with that energy in the centre-of-mass frame, by interpolating each method's energies.", "values": [{"energy_eV": 1, "distance_Å": {"r²SCAN": 1.817, "LDA": 1.751, "PBE0": 1.897, "ωB97M-V": 1.936, "Hartree–Fock": 2.075, "MP2": 2.0, "CCSD(T)": 1.964, "ZBL": 2.409, "Kr–C": 2.357, "Molière": 2.407}, "formulas'_errors_in_%_of_r²SCAN's_distance": {"ZBL": 32.6, "Kr–C": 29.8, "Molière": 32.5}, "of_the_methods_but_Hartree–Fock": {"spread_in_%_of_r²SCAN's_distance": 13.7, "against_ZBL": "all stop the atoms closer together"}}, {"energy_eV": 3, "distance_Å": {"r²SCAN": 1.566, "LDA": 1.533, "PBE0": 1.591, "ωB97M-V": 1.602, "Hartree–Fock": 1.661, "MP2": 1.626, "CCSD(T)": 1.61, "ZBL": 1.963, "Kr–C": 1.978, "Molière": 2.049}, "formulas'_errors_in_%_of_r²SCAN's_distance": {"ZBL": 25.3, "Kr–C": 26.3, "Molière": 30.9}, "of_the_methods_but_Hartree–Fock": {"spread_in_%_of_r²SCAN's_distance": 5.9, "against_ZBL": "all stop the atoms closer together"}}, {"energy_eV": 10, "distance_Å": {"r²SCAN": 1.316, "LDA": 1.29, "PBE0": 1.323, "ωB97M-V": 1.327, "Hartree–Fock": 1.352, "MP2": 1.332, "CCSD(T)": 1.329, "ZBL": 1.535, "Kr–C": 1.58, "Molière": 1.668}, "formulas'_errors_in_%_of_r²SCAN's_distance": {"ZBL": 16.6, "Kr–C": 20.0, "Molière": 26.7}, "of_the_methods_but_Hartree–Fock": {"spread_in_%_of_r²SCAN's_distance": 3.1, "against_ZBL": "all stop the atoms closer together"}}, {"energy_eV": 30, "distance_Å": {"r²SCAN": 1.081, "LDA": 1.064, "PBE0": 1.083, "ωB97M-V": 1.086, "Hartree–Fock": 1.112, "MP2": 1.084, "CCSD(T)": 1.088, "ZBL": 1.195, "Kr–C": 1.24, "Molière": 1.333}, "formulas'_errors_in_%_of_r²SCAN's_distance": {"ZBL": 10.6, "Kr–C": 14.7, "Molière": 23.4}, "of_the_methods_but_Hartree–Fock": {"spread_in_%_of_r²SCAN's_distance": 2.1, "against_ZBL": "all stop the atoms closer together"}}, {"energy_eV": 100, "distance_Å": {"r²SCAN": 0.817, "LDA": 0.809, "PBE0": 0.817, "ωB97M-V": 0.818, "Hartree–Fock": 0.829, "MP2": 0.817, "CCSD(T)": 0.819, "ZBL": 0.873, "Kr–C": 0.907, "Molière": 0.988}, "formulas'_errors_in_%_of_r²SCAN's_distance": {"ZBL": 7.0, "Kr–C": 11.1, "Molière": 21.0}, "of_the_methods_but_Hartree–Fock": {"spread_in_%_of_r²SCAN's_distance": 1.2, "against_ZBL": "all stop the atoms closer together"}}, {"energy_eV": 300, "distance_Å": {"r²SCAN": 0.589, "LDA": 0.587, "PBE0": 0.589, "ωB97M-V": 0.59, "Hartree–Fock": 0.591, "MP2": 0.589, "CCSD(T)": 0.59, "ZBL": 0.626, "Kr–C": 0.651, "Molière": 0.701}, "formulas'_errors_in_%_of_r²SCAN's_distance": {"ZBL": 6.3, "Kr–C": 10.4, "Molière": 19.0}, "of_the_methods_but_Hartree–Fock": {"spread_in_%_of_r²SCAN's_distance": 0.5, "against_ZBL": "all stop the atoms closer together"}}, {"energy_eV": 1000, "distance_Å": {"r²SCAN": 0.404, "LDA": 0.4033, "PBE0": 0.4039, "ωB97M-V": 0.4042, "Hartree–Fock": 0.4043, "MP2": 0.404, "CCSD(T)": 0.4041, "ZBL": 0.4098, "Kr–C": 0.4244, "Molière": 0.4378}, "formulas'_errors_in_%_of_r²SCAN's_distance": {"ZBL": 1.4, "Kr–C": 5.0, "Molière": 8.4}, "of_the_methods_but_Hartree–Fock": {"spread_in_%_of_r²SCAN's_distance": 0.2, "against_ZBL": "all stop the atoms closer together"}}, {"energy_eV": 3000, "distance_Å": {"r²SCAN": 0.2576, "LDA": 0.2572, "PBE0": 0.2575, "ωB97M-V": 0.2576, "Hartree–Fock": 0.2576, "MP2": 0.2576, "CCSD(T)": 0.2576, "ZBL": 0.2595, "Kr–C": 0.2655, "Molière": 0.2631}, "formulas'_errors_in_%_of_r²SCAN's_distance": {"ZBL": 0.7, "Kr–C": 3.1, "Molière": 2.1}, "of_the_methods_but_Hartree–Fock": {"spread_in_%_of_r²SCAN's_distance": 0.1, "against_ZBL": "all stop the atoms closer together"}}]}, "momentum_transfer_cross_section": {"about": "The classical scattering integral of 1 − cos θ over the impact area, at that energy in the centre-of-mass frame, by our own quadrature. A calculated curve counts only where it's positive, so the pair's attraction is left out. The nuclear stopping is the energy that the moving atom loses to one at rest, integrated over the impact area, and so is that area times half its loss in a head-on collision. It's for the elements' mean masses, and leaves out electronic stopping.", "values": [{"energy_eV": 100, "area_Å²": {"r²SCAN": 2.54, "LDA": 2.48, "PBE0": 2.53, "ωB97M-V": 2.54, "Hartree–Fock": 2.64, "MP2": 2.53, "CCSD(T)": 2.55, "ZBL": 2.93, "Kr–C": 3.17, "Molière": 3.74}, "formulas'_errors_in_%_of_r²SCAN's_area": {"ZBL": 15.6, "Kr–C": 25.0, "Molière": 47.5}, "nuclear_stopping": {"Ne on Fe": {"energy_in_the_laboratory_eV": 136, "eV_Å²": {"r²SCAN": 135.0, "ZBL": 156.0}}, "Fe on Ne": {"energy_in_the_laboratory_eV": 377, "eV_Å²": {"r²SCAN": 372.0, "ZBL": 431.0}}}}, {"energy_eV": 300, "area_Å²": {"r²SCAN": 1.39, "LDA": 1.37, "PBE0": 1.38, "ωB97M-V": 1.39, "Hartree–Fock": 1.41, "MP2": 1.38, "CCSD(T)": 1.39, "ZBL": 1.57, "Kr–C": 1.7, "Molière": 2.0}, "formulas'_errors_in_%_of_r²SCAN's_area": {"ZBL": 13.3, "Kr–C": 22.4, "Molière": 44.6}, "nuclear_stopping": {"Ne on Fe": {"energy_in_the_laboratory_eV": 408, "eV_Å²": {"r²SCAN": 221.0, "ZBL": 250.0}}, "Fe on Ne": {"energy_in_the_laboratory_eV": 1130, "eV_Å²": {"r²SCAN": 611.0, "ZBL": 692.0}}}}, {"energy_eV": 1000, "area_Å²": {"r²SCAN": 0.66, "LDA": 0.657, "PBE0": 0.66, "ωB97M-V": 0.661, "Hartree–Fock": 0.661, "MP2": 0.66, "CCSD(T)": 0.66, "ZBL": 0.709, "Kr–C": 0.764, "Molière": 0.851}, "formulas'_errors_in_%_of_r²SCAN's_area": {"ZBL": 7.4, "Kr–C": 15.8, "Molière": 29.0}, "nuclear_stopping": {"Ne on Fe": {"energy_in_the_laboratory_eV": 1361, "eV_Å²": {"r²SCAN": 351.0, "ZBL": 376.0}}, "Fe on Ne": {"energy_in_the_laboratory_eV": 3767, "eV_Å²": {"r²SCAN": 970.0, "ZBL": 1040.0}}}}, {"energy_eV": 3000, "area_Å²": {"r²SCAN": 0.302, "LDA": 0.301, "PBE0": 0.302, "ωB97M-V": 0.302, "Hartree–Fock": 0.302, "MP2": 0.302, "CCSD(T)": 0.302, "ZBL": 0.305, "Kr–C": 0.324, "Molière": 0.331}, "formulas'_errors_in_%_of_r²SCAN's_area": {"ZBL": 0.9, "Kr–C": 7.1, "Molière": 9.7}, "nuclear_stopping": {"Ne on Fe": {"energy_in_the_laboratory_eV": 4084, "eV_Å²": {"r²SCAN": 481.0, "ZBL": 486.0}}, "Fe on Ne": {"energy_in_the_laboratory_eV": 11302, "eV_Å²": {"r²SCAN": 1330.0, "ZBL": 1340.0}}}}]}, "electronic_states": {"about": "In r²SCAN. The screening is the energy as a share of the bare nuclei's repulsion. The spin is the excess of electrons with one spin over those with the other, or 2S. Where S² is well over S(S + 1), the determinant mixes several spin states, and its spin needn't be the true ground state's. Other methods' spins are given where their lowest configuration's differs. A dipole is positive if the second atom's end is. The next configuration's energy is over the lowest's, and is given only where one that was run lies within 1 eV. It has to differ in its numbers of σ, π, δ or φ electrons, or of doubly filled orbitals.", "values": [{"distance_Å": 0.15, "screening": 0.361, "electrons": "17 σ, 15 π, 4 δ", "spin": 2, "S²": 2.01, "highest_filled_level_eV": -5.81, "dipole_D": -0.12, "starts_tried": 10}, {"distance_Å": 0.2, "screening": 0.274, "electrons": "17 σ, 15 π, 4 δ", "spin": 2, "S²": 2.01, "highest_filled_level_eV": -5.72, "dipole_D": 0.38, "starts_tried": 11}, {"distance_Å": 0.25, "screening": 0.214, "electrons": "17 σ, 15 π, 4 δ", "spin": 2, "S²": 2.01, "highest_filled_level_eV": -5.85, "dipole_D": 0.58, "spin_in_other_methods": {"LDA": 0, "ωB97M-V": 0, "MP2": 0, "CCSD(T)": 0}, "next_configuration_eV": 0.21, "starts_tried": 10}, {"distance_Å": 0.3, "screening": 0.172, "electrons": "16 σ, 16 π, 4 δ", "spin": 0, "S²": 0.0, "highest_filled_level_eV": -6.04, "dipole_D": 3.34, "next_configuration_eV": 0.87, "starts_tried": 8}, {"distance_Å": 0.35, "screening": 0.14, "electrons": "18 σ, 14 π, 4 δ", "spin": 2, "S²": 2.24, "highest_filled_level_eV": -4.86, "dipole_D": 1.27, "starts_tried": 16}, {"distance_Å": 0.4, "screening": 0.11, "electrons": "18 σ, 14 π, 4 δ", "spin": 2, "S²": 2.09, "highest_filled_level_eV": -5.86, "dipole_D": 1.15, "starts_tried": 14}, {"distance_Å": 0.45, "screening": 0.0865, "electrons": "18 σ, 14 π, 4 δ", "spin": 2, "S²": 2.1, "highest_filled_level_eV": -5.64, "dipole_D": 0.53, "starts_tried": 13}, {"distance_Å": 0.5, "screening": 0.0687, "electrons": "18 σ, 14 π, 4 δ", "spin": 2, "S²": 2.1, "highest_filled_level_eV": -5.47, "dipole_D": -0.08, "starts_tried": 11}, {"distance_Å": 0.6, "screening": 0.0453, "electrons": "18 σ, 14 π, 4 δ", "spin": 2, "S²": 2.06, "highest_filled_level_eV": -5.15, "dipole_D": -1.21, "next_configuration_eV": 0.42, "starts_tried": 12}, {"distance_Å": 0.7, "screening": 0.0317, "electrons": "18 σ, 14 π, 4 δ", "spin": 2, "S²": 2.02, "highest_filled_level_eV": -4.8, "dipole_D": -2.15, "next_configuration_eV": 0.26, "starts_tried": 14}, {"distance_Å": 0.8, "screening": 0.023, "electrons": "18 σ, 14 π, 4 δ", "spin": 2, "S²": 2.0, "highest_filled_level_eV": -4.58, "dipole_D": -2.8, "next_configuration_eV": 0.78, "starts_tried": 13}, {"distance_Å": 0.9, "screening": 0.0166, "electrons": "18 σ, 14 π, 4 δ", "spin": 2, "S²": 2.01, "highest_filled_level_eV": -4.5, "dipole_D": -2.89, "starts_tried": 15}, {"distance_Å": 1.0, "screening": 0.0117, "electrons": "18 σ, 14 π, 4 δ", "spin": 2, "S²": 2.01, "highest_filled_level_eV": -3.86, "dipole_D": -2.48, "next_configuration_eV": 0.99, "starts_tried": 15}, {"distance_Å": 1.1, "screening": 0.00807, "electrons": "18 σ, 14 π, 4 δ", "spin": 2, "S²": 2.01, "highest_filled_level_eV": -3.11, "dipole_D": -1.95, "spin_in_other_methods": {"Hartree–Fock": 4}, "next_configuration_eV": 0.3, "starts_tried": 21}, {"distance_Å": 1.2, "screening": 0.00554, "electrons": "18 σ, 15 π, 3 δ", "spin": 2, "S²": 2.03, "highest_filled_level_eV": -3.05, "dipole_D": -1.96, "spin_in_other_methods": {"Hartree–Fock": 4}, "next_configuration_eV": 0.17, "starts_tried": 24}, {"distance_Å": 1.3, "screening": 0.00375, "electrons": "19 σ, 14 π, 3 δ", "spin": 4, "S²": 6.03, "highest_filled_level_eV": -3.62, "dipole_D": -3.79, "spin_in_other_methods": {"LDA": 2, "ωB97M-V": 2}, "next_configuration_eV": 0.13, "starts_tried": 26}, {"distance_Å": 1.4, "screening": 0.00247, "electrons": "19 σ, 14 π, 3 δ", "spin": 4, "S²": 6.03, "highest_filled_level_eV": -3.93, "dipole_D": -3.43, "next_configuration_eV": 0.44, "starts_tried": 21}, {"distance_Å": 1.5, "screening": 0.00164, "electrons": "19 σ, 14 π, 3 δ", "spin": 4, "S²": 6.03, "highest_filled_level_eV": -4.16, "dipole_D": -3.13, "next_configuration_eV": 0.55, "starts_tried": 21}, {"distance_Å": 1.6, "screening": 0.0011, "electrons": "19 σ, 14 π, 3 δ", "spin": 4, "S²": 6.03, "highest_filled_level_eV": -4.32, "dipole_D": -2.87, "next_configuration_eV": 0.42, "starts_tried": 20}, {"distance_Å": 1.8, "screening": 0.000515, "electrons": "19 σ, 14 π, 3 δ", "spin": 4, "S²": 6.03, "highest_filled_level_eV": -4.2, "dipole_D": -2.39, "next_configuration_eV": 0.27, "starts_tried": 25}, {"distance_Å": 2.0, "screening": 0.000265, "electrons": "19 σ, 14 π, 3 δ", "spin": 4, "S²": 6.02, "highest_filled_level_eV": -4.17, "dipole_D": -1.95, "next_configuration_eV": 0.19, "starts_tried": 26}, {"distance_Å": 2.2, "screening": 0.000151, "electrons": "19 σ, 14 π, 3 δ", "spin": 4, "S²": 6.02, "highest_filled_level_eV": -4.19, "dipole_D": -1.53, "next_configuration_eV": 0.16, "starts_tried": 27}, {"distance_Å": 2.4, "screening": 9.08e-05, "electrons": "19 σ, 14 π, 3 δ", "spin": 4, "S²": 6.02, "highest_filled_level_eV": -4.24, "dipole_D": -1.16, "next_configuration_eV": 0.14, "starts_tried": 28}, {"distance_Å": 2.6, "screening": 5.53e-05, "electrons": "19 σ, 14 π, 3 δ", "spin": 4, "S²": 6.02, "highest_filled_level_eV": -4.31, "dipole_D": -0.86, "next_configuration_eV": 0.1, "starts_tried": 26}, {"distance_Å": 2.8, "screening": 3.26e-05, "electrons": "19 σ, 14 π, 3 δ", "spin": 4, "S²": 6.02, "highest_filled_level_eV": -4.37, "dipole_D": -0.61, "next_configuration_eV": 0.06, "starts_tried": 30}]}, "convergence_with_the_basis": [{"distance_Å": 0.25, "r²SCAN_eV": {"double_zeta": 3239.3, "triple_zeta": 3197.9, "quadruple_zeta": 3196.3}, "triple_over_quadruple_in_%": 0.1}, {"distance_Å": 0.6, "r²SCAN_eV": {"double_zeta": 289.7, "triple_zeta": 282.8, "quadruple_zeta": 282.2}, "triple_over_quadruple_in_%": 0.2}, {"distance_Å": 1.1, "r²SCAN_eV": {"double_zeta": 27.79, "triple_zeta": 27.46, "quadruple_zeta": 27.43}, "triple_over_quadruple_in_%": 0.1}, {"distance_Å": 1.6, "r²SCAN_eV": {"double_zeta": 2.599, "triple_zeta": 2.563, "quadruple_zeta": 2.559}, "triple_over_quadruple_in_%": 0.2}], "against_VASP": {"about": "How close VASP's PAW files can come. These are other runs than those above: r²SCAN without spin and with Fermi smearing of 0.3 eV, for the pair and its atoms, so that both codes treat spin and occupations alike. The values are free energies. VASP had its PBE-made files, a cubic box of 11 Å and the stated cutoff. Its error is against PySCF with all electrons, and includes those of its frozen cores, its overlapping spheres, its cutoff and its box, and that of PySCF's basis. The box's reached 3.5% in tests with Cs, at 3 eV. VASP's error is given as a percentage only where the all-electron repulsion is over 3 eV. A null is a run that didn't converge or finish, as VASP's may not where its spheres overlap far.", "values": [{"distance_Å": 0.7, "all_electrons_eV": 166.9, "VASP_eV": {"Ne and Fe at 400 eV": 167.8, "Ne and Fe_pv at 400 eV": 201.8, "Ne_GW and Fe_sv_GW at 900 eV": 255.2}, "error_in_%": {"Ne and Fe at 400 eV": 0.5, "Ne and Fe_pv at 400 eV": 20.9, "Ne_GW and Fe_sv_GW at 900 eV": 52.9}}, {"distance_Å": 0.8, "all_electrons_eV": 105.1, "VASP_eV": {"Ne and Fe at 400 eV": 101.5, "Ne and Fe_pv at 400 eV": 115.4, "Ne_GW and Fe_sv_GW at 900 eV": 142.9}, "error_in_%": {"Ne and Fe at 400 eV": -3.4, "Ne and Fe_pv at 400 eV": 9.8, "Ne_GW and Fe_sv_GW at 900 eV": 35.9}}, {"distance_Å": 0.9, "all_electrons_eV": 66.79, "VASP_eV": {"Ne and Fe at 400 eV": 61.3, "Ne and Fe_pv at 400 eV": 65.97, "Ne_GW and Fe_sv_GW at 900 eV": 80.65}, "error_in_%": {"Ne and Fe at 400 eV": -8.2, "Ne and Fe_pv at 400 eV": -1.2, "Ne_GW and Fe_sv_GW at 900 eV": 20.7}}, {"distance_Å": 1.0, "all_electrons_eV": 41.7, "VASP_eV": {"Ne and Fe at 400 eV": 37.28, "Ne and Fe_pv at 400 eV": 39.13, "Ne_GW and Fe_sv_GW at 900 eV": 46.13}, "error_in_%": {"Ne and Fe at 400 eV": -10.6, "Ne and Fe_pv at 400 eV": -6.2, "Ne_GW and Fe_sv_GW at 900 eV": 10.6}}, {"distance_Å": 1.1, "all_electrons_eV": 25.49, "VASP_eV": {"Ne and Fe at 400 eV": 22.97, "Ne and Fe_pv at 400 eV": 24.13, "Ne_GW and Fe_sv_GW at 900 eV": 26.74}, "error_in_%": {"Ne and Fe at 400 eV": -9.9, "Ne and Fe_pv at 400 eV": -5.3, "Ne_GW and Fe_sv_GW at 900 eV": 4.9}}, {"distance_Å": 1.2, "all_electrons_eV": 15.29, "VASP_eV": {"Ne and Fe at 400 eV": 14.25, "Ne and Fe_pv at 400 eV": 15.08, "Ne_GW and Fe_sv_GW at 900 eV": 15.66}, "error_in_%": {"Ne and Fe at 400 eV": -6.8, "Ne and Fe_pv at 400 eV": -1.4, "Ne_GW and Fe_sv_GW at 900 eV": 2.4}}, {"distance_Å": 1.3, "all_electrons_eV": 9.032, "VASP_eV": {"Ne and Fe at 400 eV": 8.811, "Ne and Fe_pv at 400 eV": 9.312, "Ne_GW and Fe_sv_GW at 900 eV": 9.201}, "error_in_%": {"Ne and Fe at 400 eV": -2.4, "Ne and Fe_pv at 400 eV": 3.1, "Ne_GW and Fe_sv_GW at 900 eV": 1.9}}, {"distance_Å": 1.4, "all_electrons_eV": 5.278, "VASP_eV": {"Ne and Fe at 400 eV": 5.36, "Ne and Fe_pv at 400 eV": 5.594, "Ne_GW and Fe_sv_GW at 900 eV": 5.383}, "error_in_%": {"Ne and Fe at 400 eV": 1.6, "Ne and Fe_pv at 400 eV": 6.0, "Ne_GW and Fe_sv_GW at 900 eV": 2.0}}, {"distance_Å": 1.5, "all_electrons_eV": 3.069, "VASP_eV": {"Ne and Fe at 400 eV": 3.201, "Ne and Fe_pv at 400 eV": 3.275, "Ne_GW and Fe_sv_GW at 900 eV": 3.128}, "error_in_%": {"Ne and Fe at 400 eV": 4.3, "Ne and Fe_pv at 400 eV": 6.7, "Ne_GW and Fe_sv_GW at 900 eV": 1.9}}, {"distance_Å": 1.6, "all_electrons_eV": 1.796, "VASP_eV": {"Ne and Fe at 400 eV": 1.891, "Ne and Fe_pv at 400 eV": 1.904, "Ne_GW and Fe_sv_GW at 900 eV": 1.824}}, {"distance_Å": 1.8, "all_electrons_eV": 0.676, "VASP_eV": {"Ne and Fe at 400 eV": 0.714, "Ne and Fe_pv at 400 eV": 0.722, "Ne_GW and Fe_sv_GW at 900 eV": 0.68}}, {"distance_Å": 2.0, "all_electrons_eV": 0.325, "VASP_eV": {"Ne and Fe at 400 eV": 0.343, "Ne and Fe_pv at 400 eV": 0.345, "Ne_GW and Fe_sv_GW at 900 eV": 0.327}}]}, "run_times": ["a free atom's levels in PySCF, in r²SCAN and then Hartree–Fock, to choose its frozen core, 2 runs (1 atoms): 2 to 9 s each on 16 vCPUs (AMD EPYC).", "all-electron runs of a free atom in PySCF: a search of its configurations in r²SCAN, and then LDA, PBE0, ωB97M-V, Hartree–Fock, MP2 and CCSD(T), 2 runs (1 atoms): 5 to 132 s each on 16 vCPUs (AMD EPYC).", "all-electron runs of the pair at each distance in PySCF: a search of its configurations in r²SCAN, and then LDA, PBE0, ωB97M-V, Hartree–Fock, MP2 and CCSD(T) (2 atoms): 6,443 s on 16 vCPUs (AMD EPYC).", "a search of the pair's configurations, in all-electron Hartree–Fock in PySCF (2 atoms): 614 s on 16 vCPUs (AMD EPYC).", "all-electron runs of a free atom in PySCF, from each high-spin filling of its s and d orbitals: r²SCAN, LDA, PBE0, ωB97M-V, Hartree–Fock, MP2 and CCSD(T) (1 atoms): 222 s on 16 vCPUs (Intel Xeon).", "all-electron r²SCAN single points without spin in PySCF, of the pair and its atoms (2 atoms): 88 s on 16 vCPUs (AMD EPYC)."]}